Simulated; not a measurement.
{"formula": "Sr2Pt(OH)8", "space_group": "P2_1/c", "property": "electric field gradients and quadrupole couplings", "method": {"name": "r²SCAN", "program": "dft", "known_error": "In our tests on 74 crystals, 83 quadrupole couplings of various elements lay typically 10% from the measured ones, and within 25% four times in five, though small ones can be far off."}, "notes": ["The gradients are for atoms at rest. Vzz is the tensor's principal value of largest size. A coupling is the size of eQVzz/h, for the isotope's tabulated quadrupole moment Q (Stone, IAEA, INDC(NDS)-0833, 2021). A site's number counts its element's sites in the structure's order.", "Spin–orbit coupling is left out, which can move the gradients at and beside Pt. In our tests it moved some heavy elements' by next to nothing, and Bi's in Bi₂Se₃ by over half.", "Our tests had no ²H. Where water or a CH₃, NH₃ or NH₄ group turns, a measured coupling is an average, and can be far smaller.", "The remaining notes are on the crystal's structure and ground state.", "In our tests on compounds of Rh, Ir, Pd, Pt or Au with oxygen or a halogen, the gap in r²SCAN was typically 30 to 50% narrower than HSE06's, which may itself be too wide."], "structure": {"cell": {"a": 5.973, "b": 11.013, "c": 5.987, "beta": 113.07}, "sites": [["Sr", "4e", 0.2726, 0.1277, 0.6049], ["Pt", "2a", 0, 0, 0], ["O", "4e", 0.0173, 0.1691, 0.8747], ["O", "4e", 0.118, 0.5616, 0.2478], ["O", "4e", 0.3471, 0.0263, 0.2354], ["O", "4e", 0.4423, 0.7298, 0.4725], ["H", "4e", 0.1471, 0.6924, 0.734], ["H", "4e", 0.2398, 0.6253, 0.3354], ["H", "4e", 0.3643, 0.7396, 0.0751], ["H", "4e", 0.4106, 0.0872, 0.1586]], "relaxed_in": "r²SCAN", "starting_structure": "a calculated one from the Materials Project"}, "values": {"sites": {"Sr": {"Vzz_1e21_V_per_m2": -6.33, "asymmetry": 0.63, "isotope": "87Sr", "quadrupole_coupling_size_MHz": 46.7, "highest_NQR_line_MHz": 7.53}, "Pt": {"Vzz_1e21_V_per_m2": null}, "O1": {"Vzz_1e21_V_per_m2": -13.3, "asymmetry": 0.67, "Vzz_axis": "at 90° to the line to its nearest atom, an H", "isotope": "17O", "quadrupole_coupling_size_MHz": 8.25, "highest_NQR_line_MHz": 2.31}, "O2": {"Vzz_1e21_V_per_m2": -12.1, "asymmetry": 0.69, "Vzz_axis": "at 90° to the line to its nearest atom, an H", "isotope": "17O", "quadrupole_coupling_size_MHz": 7.48, "highest_NQR_line_MHz": 2.08}, "O3": {"Vzz_1e21_V_per_m2": -13.7, "asymmetry": 0.71, "Vzz_axis": "at 90° to the line to its nearest atom, an H", "isotope": "17O", "quadrupole_coupling_size_MHz": 8.49, "highest_NQR_line_MHz": 2.36}, "O4": {"Vzz_1e21_V_per_m2": 13.0, "asymmetry": 0.09, "Vzz_axis": "towards a neighbouring H", "isotope": "17O", "quadrupole_coupling_size_MHz": 8.07, "highest_NQR_line_MHz": 2.42}, "H1": {"Vzz_1e21_V_per_m2": 3.69, "asymmetry": 0.08, "isotope": "2H", "quadrupole_coupling_size_MHz": 0.255, "highest_NQR_line_MHz": 0.197}, "H2": {"Vzz_1e21_V_per_m2": 2.67, "asymmetry": 0.13, "isotope": "2H", "quadrupole_coupling_size_MHz": 0.184, "highest_NQR_line_MHz": 0.144}, "H3": {"Vzz_1e21_V_per_m2": 4.4, "asymmetry": 0.01, "isotope": "2H", "quadrupole_coupling_size_MHz": 0.304, "highest_NQR_line_MHz": 0.229}, "H4": {"Vzz_1e21_V_per_m2": 3.99, "asymmetry": 0.09, "isotope": "2H", "quadrupole_coupling_size_MHz": 0.276, "highest_NQR_line_MHz": 0.213}}}, "ground_state": {"method": "r²SCAN", "program": "dft", "energy_above_hull_meV_per_atom": 0, "magnetic_order": "none"}, "notes_on_the_results": {"notes": ["In 10²¹ V/m², Vzz comes out as −8.0 (asymmetry 0.41) at Pt. That isn't given as a value, since it's what is left of large parts that cancel, on which our codes have disagreed.", "By Löwdin's projections, O1's p orbital along the axis of Vzz holds 1.89 electrons, and the two across it 1.56 each on average; O3's p orbital along the axis of Vzz holds 1.88 electrons, and the two across it 1.55 each on average; O4's p orbital along the axis of Vzz holds 1.48 electrons, and the two across it 1.80 each on average. These counts move charge from anions to cations, so they compare only between sites with like neighbours, and to about 0.03 electron. In our tests such counts followed large changes of a gradient, but not always those of about 10%."]}, "run_times": {"this_property": ["r²SCAN single point with electric field gradients (38 atoms, 126 k-points): 10 s on 16 vCPUs (AMD EPYC).", "r²SCAN single point (38 atoms, 126 k-points): 22 s on 16 vCPUs (AMD EPYC).", "Together these used 8.5 vCPU-minutes."]}}